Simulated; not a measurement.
{"formula": "Na3Sn2ClF6", "space_group": "R-3c", "property": "relaxed structure and ground state", "method": {"name": "r²SCAN+D4", "program": "dft", "in_general": "The crystal is relaxed with density functional theory in a plane-wave PAW code, using r²SCAN+D4, with spin. That is r²SCAN, a meta-GGA functional, with the D4 correction for dispersion forces. DFT starts from a learned potential's guess (PET-MAD or PET-OMat) where that lies near the starting structure, and from the starting structure too where the guess goes far. A few collinear magnetic orders are tried wherever a moment survives, and the relaxation keeps the starting symmetry unless such an order lowers it. All this is at 0 K, for perfectly ordered crystals, without zero-point energy, spin–orbit coupling or a Hubbard U. D4 adds an attraction between pairs of atoms, whose strength goes by their elements, their numbers of neighbours and their estimated charges, and a term for triples. For many elements the pairs' strength can change abruptly with the number of neighbours, which put steps of up to 40 meV per atom in the energies of their measured crystals as we scaled the cells. Such steps turned up with Be, Na, Mg, K, Ca, Cr, Mn, Fe, Co, Ni, Rb, Sr, Tc, Ru, Pd, In, Sn, Cs, Ba, Eu, Re, Os, Tl and Pb, though seldom with some of them. Smaller ones, of up to about 7 meV per atom, also turned up with some of the other elements, most often Mo and W."}, "notes": ["The dispersion term of r²SCAN+D4 can change abruptly with an atom's number of neighbours. As we scaled measured crystals' cells, this put steps of up to 18 meV per atom in the energies of some with Na, and of up to 7 meV per atom in the energies of some with Sn. We didn't check this crystal or its elements' references for such a step. One could make its cell and energy wrong."], "structure": {"cell": {"a": 5.701, "c": 42.626}, "sites": [["Na", "6b", 0, 0, 0], ["Na", "12c", 0, 0, 0.1843], ["Sn", "12c", 0, 0, 0.1075], ["Cl", "6a", 0, 0, 0.25], ["F", "36f", 0.0427, 0.4179, 0.3066]], "relaxed_in": "r²SCAN+D4", "starting_structure": "a calculated one from the Materials Cloud three-dimensional crystals database, as copied in the data set Massive Atomic Diversity", "before_relaxation": {"space_group": "R-3c", "cell": {"a": 5.726, "c": 43.025}, "sites": [["Na", "6b", 0, 0, 0], ["Na", "12c", 0, 0, 0.1845], ["Sn", "12c", 0, 0, 0.1072], ["Cl", "6a", 0, 0, 0.25], ["F", "36f", 0.0418, 0.4178, 0.3062]]}}, "values": {"volume_Å3_per_atom": 16.66, "density_g_per_cm3": 3.79, "formation_energy_eV_per_atom": -2.595, "band_gap_eV": 3.62, "least_direct_gap_eV": 3.85, "magnetic_order": "none"}, "notes_on_the_results": {"notes": ["Relaxed Na₃Sn₂ClF₆: space group R-3c, 24 atoms in the primitive cell, 16.66 Å³ per atom, 3.79 g/cm³", "Neighbours: Na1 has 6 F at 2.26 Å [NaF₆ octahedron, angles 83 to 97°]. Na2 has 6 F (3 at 2.30 and 3 at 2.44 Å) and 1 Cl at 2.80 Å. Sn has 3 F at 2.08 Å [SnF₃ trigonal pyramid]. Cl has 2 Na at 2.80 Å (180° apart). F has 1 Sn at 2.08 Å and 3 Na (1 at 2.26, 1 at 2.30 and 1 at 2.44 Å). The shortest Na–Sn distance is 3.27 Å, Na–Na 3.38 Å and Sn–Sn 3.88 Å.", "Formation energy: −2.595 eV per atom, from bcc Na (space group Im-3m), grey Sn (space group Fd-3m), Cl₂ molecules and F₂ molecules.", "Magnetism: no moments survive from a start with parallel spins.", "Band gap (r²SCAN+D4): 3.62 eV, indirect, from the zone-boundary point k = (0, 0.5, 1) to a point near k = (0.33, 0.33, 0). The least direct gap is 3.85 eV, at a point near k = (0.28, 0.36, 1). Here k is in the reciprocal axes of the conventional cell."]}, "run_times": {"this_calculation": ["The learned potential PET-MAD, first guess at the structure, which DFT may not use (24 atoms): 10 s on 4 vCPUs (Intel Xeon).", "r²SCAN+D4 single point, 2 runs (24 atoms): 11 s (98 k-points) and 16 s (32 k-points, spin-polarised) on 4 vCPUs (AMD EPYC).", "r²SCAN+D4 relaxation (24 atoms, 32 k-points, 5 steps): 10 s on 16 vCPUs (AMD EPYC).", "r²SCAN+D4 single point with band energies, 3 runs (24 atoms, 32 k-points): from 7 s (bands at 19 k-points) to 15 s (bands at 46 k-points) on 16 vCPUs (AMD EPYC), summing to 30 s.", "Together these used 13 vCPU-minutes."]}}